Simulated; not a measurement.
{"formula": "La8CoRhPd2", "space_group": "P2/m", "property": "relaxed structure and formation energy", "method": {"name": "r²SCAN", "program": "dft", "known_error": "On alloys and other crystals with few anions or none in our tests, it missed measured formation enthalpies by 0.05 eV per atom and volumes by 1.5% on average. Its competing phases and elements may have used any of our builds. Put on one zero, their energies agreed within 0.13 meV per atom in nine of ten, but about one magnetic run in fifty ended in another state."}, "notes": ["A learned potential took the relaxation's first steps, and DFT finished it. No distortion of lower symmetry was looked for, except any that an order of spins or orbitals brings, so the crystal may be unstable against one.", "The hull is built from a list of measured and predicted phases of these elements, in the same method. Most of those were relaxed by a learned potential and then loosely by DFT, which in a few left the potential's cell as it was.", "In our tests the cohesive energies of 22 transition metals missed by 0.4 eV per atom on average, and a compound carries its elements' errors in proportion.", "The states at the Fermi level are averaged over about 0.1 eV.", "A label such as La1 counts that element's sites, in the structure's order.", "Our list of phases has no other structure of this formula, so none was compared.", "r²SCAN puts the magnetic metals Cr, Fe and Co too low in energy beside many of their compounds, so one that has been made can seem unstable, most of all where that element is among its competing phases. In our tests, the formation energies of CoSb, Co₂P, Zr₂Co, HfCo₂, FeGe, FeSi and Cr₃Si lay about 0.1 to 0.2 eV per atom above measured ones, but those of Pt's alloys with Cr or Fe (CrPt₃, FePt, FePt₃ and Fe₃Pt) lay about as far below."], "structure": {"cell": {"a": 6.119, "b": 8.833, "c": 7.024, "beta": 95.21}, "sites": [["La", "2m", 0.3962, 0, 0.2385], ["La", "2n", 0.4065, 0.5, 0.2406], ["La", "4o", 0.1045, 0.2403, 0.7721], ["Co", "1a", 0, 0, 0], ["Rh", "1b", 0, 0.5, 0], ["Pd", "2l", 0.5, 0.2505, 0.5]], "relaxed_in": "r²SCAN", "before_relaxation": {"source": "a calculated one from the Alexandria database", "space_group": "P2/m", "cell": {"a": 6.616, "b": 8.495, "c": 6.988, "beta": 92.08}, "sites": [["La", "2m", 0.3583, 0, 0.2376], ["La", "2n", 0.3674, 0.5, 0.2409], ["La", "4o", 0.1381, 0.2406, 0.7727], ["Co", "1a", 0, 0, 0], ["Rh", "1b", 0, 0.5, 0], ["Pd", "2l", 0.5, 0.2491, 0.5]]}}, "values": {"formation_energy_eV_per_atom": -0.379, "energy_above_hull_meV_per_atom": 88, "cohesive_energy_eV_per_atom": 4.53, "band_gap_eV": 0.0, "states_at_fermi_level_per_eV_per_atom": 0.81, "unenhanced_sommerfeld_coefficient_mJ_per_K2_per_mol_of_atoms": 1.9, "density_g_per_cm3": 6.53, "volume_Å3_per_atom": 31.51, "magnetic_order": "none", "dimensions_of_bonding": 3, "is_polar": false, "nearest_neighbours_Å": {"La–Co": 2.77, "La–Pd": 2.88, "La–Rh": 2.88}, "neighbours": {"La1": "1 Co at 2.82 Å, 2 Pd at 2.91 Å and 6 La at 3.69 to 3.78 Å", "La2": "1 Rh at 2.88 Å, 2 Pd at 2.88 Å and 6 La at 3.67 to 3.87 Å", "La3": "1 Co at 2.77 Å, 1 Rh at 2.90 Å, 1 Pd at 3.22 Å and 6 La at 3.55 to 3.92 Å", "Co": "6 La (4 at 2.77 and 2 at 2.82 Å) [octahedron, angles 80 to 100°]", "Rh": "6 La (2 at 2.88 and 4 at 2.90 Å) [octahedron, angles 76 to 104°]", "Pd": "6 La (2 at 2.88, 2 at 2.91 and 2 at 3.22 Å)"}, "lowest_mixture_of_other_formulas": [{"formula": "La7Pd3", "space_group": "P6_3mc", "share_of_atoms": 0.556, "formation_energy_eV_per_atom": -0.534, "structure_is_from": "the Materials Project"}, {"formula": "La7Rh3", "space_group": "P6_3mc", "share_of_atoms": 0.278, "formation_energy_eV_per_atom": -0.572, "structure_is_from": "the Materials Project"}, {"formula": "LaCo", "space_group": "P6_3/mmc", "share_of_atoms": 0.167, "formation_energy_eV_per_atom": -0.07, "structure_is_from": "our own calculations"}], "energy_above_that_mixture_meV_per_atom": 88}, "notes_on_the_results": {"notes": ["The formation energy is relative to double hcp La, ferromagnetic fcc Co (lower in r²SCAN than its usual form), fcc Rh and fcc Pd (ferromagnetic in r²SCAN, unlike the real metal; the moments lower that metal by about 10 meV per Pd atom).", "No lower state came from starting with parallel spins."]}, "run_times": {"relaxation_and_ground_state": ["The learned potential PET-OMat, first guess at the structure, which DFT may not use (12 atoms): 11 s on 4 vCPUs (Intel Xeon).", "r²SCAN single point, 2 runs (12 atoms): 35 s (120 k-points, light settings) and 59 s (24 k-points, spin-polarised) on 4 vCPUs.", "r²SCAN single point, 3 runs (12 atoms): from 21 s (224 k-points) to 36 s (120 k-points, spin-polarised, light settings) on 16 vCPUs (AMD EPYC), summing to 86 s.", "r²SCAN relaxation, 2 runs (12 atoms): 23 s (108 k-points, 7 steps) and 33 s (96 k-points, 8 steps) on 16 vCPUs (AMD EPYC).", "r²SCAN single point with band energies (12 atoms, 120 k-points, bands at 204 k-points): 26 s on 16 vCPUs (AMD EPYC).", "Together these used 52 vCPU-minutes."]}}